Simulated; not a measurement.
{"subject": "A step of wet etching: the Si–O bond of Si(OH)F₂–OSiH₃, attacked in water by OH⁻, with 3 further water molecules", "context": "The cluster is a free molecule that stands for one site of SiO₂, with no lattice to hold it. The etchant is met in TMAH, KOH and ammonia baths. Clusters and etchants are crossed systematically, so this needn't be a workable etch, and one step's rate isn't a film's etch rate.", "cluster_smiles": "O[Si:1](F)(F)[O:2][SiH3]", "etchant_smiles": "[OH-:3]", "numbered_atoms": "1 is the centre, 2 leaves it, and 3 or an atom like it attacks. Protons on N, O, S and halogens are free to move, so the names are of the starting forms.", "total_charge": -1, "method": {"search": "A learned potential (OrbMol-v2), with a correction for the solvent that we fitted to DFT, searched at random for the complexes, intermediates and saddles, with protons passing directly or by way of the other molecules. It kept only paths on which the named etchant breaks the named bond, though a water may bind the centre too, and which leave the cluster's other bonds whole. So an attack by another of the molecules, on another bond or on a capping group may be faster. Most of that search ran on a quicker network that we taught to copy the potential, which then refined the lowest. All structures are closed shells, so no path by way of radicals, or of the solid's own electrons and holes, was searched.", "structures_and_vibrations": "B3LYP-D4 in PySCF, in a C-PCM continuum of water with SMD's radii (but at least 2 Å for metals), then converged the lowest candidates, followed each saddle downhill to both its ends by relaxations in short steps, and gave the vibrations, by differences of its forces. Its basis is def2-SVP on H to F, and def2-TZVP on heavier atoms without the main groups' f functions, with diffuse functions on N, chalcogens and halogens. Every structure, vibration and energy here is from DFT or beyond. ", "energies": "Final energies are single points by PySCF, in the def2-TZVPD basis with density fitting, in SMD's continuum of water at 25 °C, with SMD18's radii for Br and I and at least 2 Å for each metal. Elements past Kr have def2's scalar-relativistic core potentials, and there is no other relativity, no spin–orbit coupling and no counterpoise correction. The second continuum is C-PCM, with 1.2 times the van der Waals radii (1.32 Å for H, and at least 2.4 Å for metals) and no surface tensions. The values in a vacuum are on the same structures. There most ions with two or more negative charges don't bind their last electrons, which only the basis holds in. CCSD(T) is a composite estimate of its basis limit in a vacuum, with ωB97M-V's solvation energy added: Hartree–Fock in quadruple zeta, MP2's correlation extrapolated from triple and quadruple zeta (both by PySCF), and Psi4's DLPNO-CCSD(T) less its local MP2 in triple zeta, with its normal cut-offs, but for a tight one on pairs and looser ones on triples. The bases are jun-cc-pV(n+d)Z for H, B to F and Al to Cl, cc-pwCVnZ for the d block, and aug-cc-pwCVnZ less its highest diffuse shell for the heavier p block, with core potentials from Cu on. The d block's outer cores and the heavier p block's d shells are correlated, and other cores are frozen. On 14 small reactions of ours, the local approximation was 0.014 eV (0.6% of their mean size) from canonical CCSD(T) on average, and at most 0.04 eV (3%), and bound every complex a little too weakly.", "charges_and_bond_orders": "Charges, Wiberg's bond orders (both in intrinsic atomic orbitals) and frontier levels are ωB97M-V's in SMD. Atoms are numbered by their lines in that point's own structure, and angles are in degrees.", "free_energies": "A free energy adds to each method's energy the zero-point and thermal terms of a rigid rotor and harmonic oscillator, with Grimme's free-rotor entropy for soft modes, at 1 mol/L. Each state is the lowest arrangement that was found for it, with no symmetry number or entropy of conformers, so values are for one bond. Changes of conformer and of hydrogen bonds, the moves of protons away from an intermediate's centre or within the reactants' and products' complexes, and a metal's uptake of water are all taken to be fast.", "barriers_and_rates": "The barrier is the largest rise in free energy along the path, from the separate reactants, their complex, or any intermediate that is reached before that rise's top. B3LYP-D4, with estimated thermal terms, judges which minima off the path are so reached. But where such a minimum seemed deep enough to raise the barrier, and its way in lay within about 30 kJ/mol of that top, ωB97M-V at 25 °C settles it for all methods. Every method's barrier is along the path that is lowest by ωB97M-V, which needn't be its own lowest. Rates are Eyring's, with no tunnelling or recrossing. The continuum is that of pure water at 25 °C at every temperature, which is a rough stand-in for a hot or concentrated bath, and its own entropy is counted in the energy. Bringing molecules together costs a gas's entropy here, so a barrier from the separate reactants probably grows too fast with temperature, by roughly 15 kJ/mol in 100 K, and these rates give no reliable activation energy."}, "known_errors": "These calculations missed their check against measurements, in every method. On 31 measured rates of molecules in water, ωB97M-V's barriers are 13 kJ/mol (17%) off on average, which is over a hundredfold in rate. It orders 49 of 53 clearly different pairs of molecules' rates rightly, but its differences are about as far off as the measured ones are large. Against 19 etch rates of Si, Ge and their compounds, each taken as one site's barrier, it's 27 kJ/mol (30%) off, and orders only 16 of 21 clear pairs rightly, so it doesn't predict selectivities. Its 22 activation energies are 30 kJ/mol (51%) too low on average. No molecule tested an oxidation, fluoride's attack on Si, or any bond of Si or Ge but Si–O, and nothing tested HfO₂, ZrO₂, a low-k film or any III–V compound but AlN. For Si–O bonds, ωB97M-V's barriers are 13 kJ/mol (19%) too high on average for four methylsiloxanes with H₃O⁺ and OH⁻, but 30 (30%) too low against six etch rates of silica. Water's own path also runs in such a bath, so a barrier above water's doesn't mean that this etchant slows the step. In our own tests, three new searches in place of the one, with an earlier and less thorough way of following them up, moved 102 barriers by 4 kJ/mol (6%) on average, 13 of them by over 10, and by at most 26. Converging and vibrating the structures again in a triple-zeta basis on every atom moved 21 smaller cases' barriers by 1.2 kJ/mol (1.4%) on average, and by at most 4. The forces leave out the grid's response. Adding it, on a finer grid, moved 34 structures' free energies by 0.3 kJ/mol on average (0.4% of a typical barrier), and by at most 3.", "separate_reactants": {"about": "The zero of every level is the cluster alone at 1 mol/L, and the etchant together with its waters at 1 mol/L, each in the continuum.", "cluster": {"centre": "Si2", "centre's_charge": 2.09, "centre's_neighbours": [{"atoms": "Si2–O5", "group": "O(Si), which leaves", "length_ang": 1.585, "bond_order": 0.78, "charge": -1.02, "hydrogen_bonds_accepted": 0}, {"atoms": "Si2–O1", "group": "OH", "length_ang": 1.609, "bond_order": 0.79, "charge": -0.91, "hydrogen_bonds_accepted": 0, "angle_from_the_leaving_atom": 111}, {"atoms": "Si2–F3", "group": "F", "length_ang": 1.598, "bond_order": 0.64, "charge": -0.58, "hydrogen_bonds_accepted": 0, "angle_from_the_leaving_atom": 110}, {"atoms": "Si2–F4", "group": "F", "length_ang": 1.598, "bond_order": 0.64, "charge": -0.58, "hydrogen_bonds_accepted": 0, "angle_from_the_leaving_atom": 110}], "highest_filled_eV": -11.554, "lowest_empty_eV": 0.622, "imaginary_modes_counted_as_real_per_cm": ["61i"]}, "etchant_with_its_waters": {"molecules": "OH⁻ + 3 H₂O", "highest_filled_eV": -9.85}}, "mechanism": "associative: the centre takes a new group, and the bond breaks afterwards", "lowest_path_found": [{"point": "the reactants' complex", "molecules": "Si₂H₃O₂F₂⁻ + 4 H₂O", "free_energy_at_25_C_kJ_per_mol": {"ωB97M-V": -37.7, "PBE0-D3(BJ)": -35.8, "r²SCAN-D4": -39.1, "LC-ωPBE-D3(BJ)": -31.5, "CCSD(T)": -38.4, "ωB97M-V in C-PCM": -41.4}, "energy_without_thermal_terms_by_ωB97M-V_kJ_per_mol": -107.4, "centre": "Si2", "centre's_charge": 2.0, "centre's_neighbours": [{"atoms": "Si2–O5", "group": "O(Si), which leaves", "length_ang": 1.622, "bond_order": 0.72, "charge": -1.03, "hydrogen_bonds_accepted": 0}, {"atoms": "Si2–O1", "group": "O", "length_ang": 1.563, "bond_order": 1.0, "charge": -1.06, "hydrogen_bonds_accepted": 3, "angle_from_the_leaving_atom": 117}, {"atoms": "Si2–F3", "group": "F", "length_ang": 1.618, "bond_order": 0.61, "charge": -0.59, "hydrogen_bonds_accepted": 0, "angle_from_the_leaving_atom": 105}, {"atoms": "Si2–F4", "group": "F", "length_ang": 1.618, "bond_order": 0.61, "charge": -0.6, "hydrogen_bonds_accepted": 0, "angle_from_the_leaving_atom": 105}]}, {"point": "saddle 1", "what": "Between the two ends of its descents, Si2–O8 forms, H11 moves from O9 to O1 and H16 moves from O8 to O9.", "unstable_mode_per_cm": "194i", "that_mode_mostly_changes": ["Si2–O8", "O9–H16"], "free_energy_at_25_C_kJ_per_mol": {"ωB97M-V": 17.6, "PBE0-D3(BJ)": 19.4, "r²SCAN-D4": 11.7, "LC-ωPBE-D3(BJ)": 22.4, "CCSD(T)": 25.7, "ωB97M-V in C-PCM": 10.9}, "energy_without_thermal_terms_by_ωB97M-V_kJ_per_mol": -57.3, "centre": "Si2", "centre's_charge": 1.99, "centre's_neighbours": [{"atoms": "Si2–O5", "group": "O(Si), which leaves", "length_ang": 1.629, "bond_order": 0.72, "charge": -1.02, "hydrogen_bonds_accepted": 0}, {"atoms": "Si2–O1", "group": "OH", "length_ang": 1.62, "bond_order": 0.81, "charge": -0.94, "hydrogen_bonds_accepted": 1, "angle_from_the_leaving_atom": 121}, {"atoms": "Si2–F3", "group": "F", "length_ang": 1.65, "bond_order": 0.56, "charge": -0.62, "hydrogen_bonds_accepted": 0, "angle_from_the_leaving_atom": 97}, {"atoms": "Si2–F4", "group": "F", "length_ang": 1.621, "bond_order": 0.61, "charge": -0.59, "hydrogen_bonds_accepted": 0, "angle_from_the_leaving_atom": 116}, {"atoms": "Si2–O8", "group": "OH₂", "length_ang": 2.206, "bond_order": 0.25, "charge": -0.76, "hydrogen_bonds_accepted": 0, "angle_from_the_leaving_atom": 84}], "other_changing_bonds": [{"atoms": "O1–H11", "length_ang": 1.042, "bond_order": 0.62}, {"atoms": "O8–H16", "length_ang": 1.041, "bond_order": 0.63}, {"atoms": "O9–H11", "length_ang": 1.491, "bond_order": 0.22}, {"atoms": "O9–H16", "length_ang": 1.49, "bond_order": 0.22}]}, {"point": "intermediate 1", "what": "an adduct", "molecules": "Si₂H₅O₃F₂⁻ + 3 H₂O", "free_energy_at_25_C_kJ_per_mol": {"ωB97M-V": -58.3, "PBE0-D3(BJ)": -48.9, "r²SCAN-D4": -54.6, "LC-ωPBE-D3(BJ)": -51.3, "CCSD(T)": -54.3, "ωB97M-V in C-PCM": -60.8}, "energy_without_thermal_terms_by_ωB97M-V_kJ_per_mol": -139.4, "centre": "Si2", "centre's_charge": 1.95, "centre's_neighbours": [{"atoms": "Si2–O5", "group": "O(Si), which leaves", "length_ang": 1.665, "bond_order": 0.67, "charge": -1.03, "hydrogen_bonds_accepted": 0}, {"atoms": "Si2–O1", "group": "OH", "length_ang": 1.682, "bond_order": 0.68, "charge": -0.88, "hydrogen_bonds_accepted": 1, "angle_from_the_leaving_atom": 119}, {"atoms": "Si2–F3", "group": "F", "length_ang": 1.73, "bond_order": 0.46, "charge": -0.62, "hydrogen_bonds_accepted": 1, "angle_from_the_leaving_atom": 91}, {"atoms": "Si2–F4", "group": "F", "length_ang": 1.721, "bond_order": 0.49, "charge": -0.66, "hydrogen_bonds_accepted": 0, "angle_from_the_leaving_atom": 91}, {"atoms": "Si2–O10", "group": "OH", "length_ang": 1.68, "bond_order": 0.69, "charge": -0.89, "hydrogen_bonds_accepted": 1, "angle_from_the_leaving_atom": 119}]}, {"point": "saddle 2", "what": "Between the two ends of its descents, Si2–O5 breaks.", "unstable_mode_per_cm": "106i", "that_mode_mostly_changes": ["Si2–O5"], "free_energy_at_25_C_kJ_per_mol": {"ωB97M-V": 3.8, "PBE0-D3(BJ)": 5.4, "r²SCAN-D4": -3.9, "LC-ωPBE-D3(BJ)": 12.1, "CCSD(T)": 8.7, "ωB97M-V in C-PCM": -4.4}, "energy_without_thermal_terms_by_ωB97M-V_kJ_per_mol": -74.8, "centre": "Si2", "centre's_charge": 2.01, "centre's_neighbours": [{"atoms": "Si2–O5", "group": "O(Si), which leaves", "length_ang": 2.563, "bond_order": 0.14, "charge": -1.03, "hydrogen_bonds_accepted": 2}, {"atoms": "Si2–O1", "group": "OH", "length_ang": 1.615, "bond_order": 0.8, "charge": -0.93, "hydrogen_bonds_accepted": 0, "angle_from_the_leaving_atom": 83}, {"atoms": "Si2–F3", "group": "F", "length_ang": 1.629, "bond_order": 0.58, "charge": -0.61, "hydrogen_bonds_accepted": 0, "angle_from_the_leaving_atom": 175}, {"atoms": "Si2–F4", "group": "F", "length_ang": 1.612, "bond_order": 0.61, "charge": -0.58, "hydrogen_bonds_accepted": 0, "angle_from_the_leaving_atom": 77}, {"atoms": "Si2–O10", "group": "OH", "length_ang": 1.615, "bond_order": 0.8, "charge": -0.93, "hydrogen_bonds_accepted": 0, "angle_from_the_leaving_atom": 83}]}, {"point": "the products' complex", "molecules": "SiH₃O₃F₂⁻ + SiH₄O + 2 H₂O", "free_energy_at_25_C_kJ_per_mol": {"ωB97M-V": -49.1, "PBE0-D3(BJ)": -42.2, "r²SCAN-D4": -47.5, "LC-ωPBE-D3(BJ)": -44.7, "CCSD(T)": -42.4, "ωB97M-V in C-PCM": -50.0}, "energy_without_thermal_terms_by_ωB97M-V_kJ_per_mol": -131.1, "centre": "Si2", "centre's_charge": 1.95, "centre's_neighbours": [{"atoms": "Si2–O5", "group": "OH(Si), which leaves", "length_ang": 4.908, "bond_order": 0, "charge": -0.95, "hydrogen_bonds_accepted": 0}, {"atoms": "Si2–O1", "group": "OH", "length_ang": 1.687, "bond_order": 0.66, "charge": -0.89, "hydrogen_bonds_accepted": 1}, {"atoms": "Si2–F3", "group": "F", "length_ang": 1.695, "bond_order": 0.49, "charge": -0.66, "hydrogen_bonds_accepted": 0}, {"atoms": "Si2–F4", "group": "F", "length_ang": 1.739, "bond_order": 0.47, "charge": -0.67, "hydrogen_bonds_accepted": 0}, {"atoms": "Si2–O7", "group": "OH", "length_ang": 1.675, "bond_order": 0.71, "charge": -0.92, "hydrogen_bonds_accepted": 0}, {"atoms": "Si2–O9", "group": "OH", "length_ang": 1.687, "bond_order": 0.67, "charge": -0.89, "hydrogen_bonds_accepted": 1}]}], "barrier": {"at_25_C_kJ_per_mol": {"ωB97M-V": 62.2, "PBE0-D3(BJ)": 55.2, "r²SCAN-D4": 50.8, "LC-ωPBE-D3(BJ)": 63.4, "CCSD(T)": 64.2, "ωB97M-V in C-PCM": 56.4}, "range_over_the_methods_kJ_per_mol": 13.4, "that_range_as_percent_of_ωB97M-V's_barrier": 22, "by_ωB97M-V_it_runs": "from intermediate 1 to saddle 2", "its_parts_by_ωB97M-V_kJ_per_mol": {"energy_in_a_vacuum": 46.6, "the_continuum": 18.0, "zero_point_energy": -5.6, "thermal_enthalpy": -3.1, "minus_T_times_entropy": 6.2}, "the_same_rise_by_the_structures'_B3LYP-D4_kJ_per_mol": 52.4}, "rates": [{"celsius": 25, "barrier_by_ωB97M-V_kJ_per_mol": 62.2, "log10_of_the_rate_per_second_with_1_mol_per_L_of_etchant": {"ωB97M-V": 1.9, "PBE0-D3(BJ)": 3.1, "r²SCAN-D4": 3.9, "LC-ωPBE-D3(BJ)": 1.7, "CCSD(T)": 1.6, "ωB97M-V in C-PCM": 2.9}}, {"celsius": 80, "barrier_by_ωB97M-V_kJ_per_mol": 63.1, "log10_of_the_rate_per_second_with_1_mol_per_L_of_etchant": {"ωB97M-V": 3.5, "PBE0-D3(BJ)": 4.4, "r²SCAN-D4": 5.0, "LC-ωPBE-D3(BJ)": 3.4, "CCSD(T)": 3.1, "ωB97M-V in C-PCM": 4.4}}], "another_path": {"mechanism": "associative: the centre takes a new group, and the bond breaks afterwards", "points": ["the reactants' complex", {"point": "saddle 3", "what": "Between the two ends of its descents, Si2–O8 forms and H11 moves from O9 to O1.", "unstable_mode_per_cm": "778i", "that_mode_mostly_changes": ["O9–H11", "O1–H11"], "free_energy_at_25_C_kJ_per_mol": {"ωB97M-V": 19.0, "PBE0-D3(BJ)": 21.3, "r²SCAN-D4": 9.5, "LC-ωPBE-D3(BJ)": 24.4, "CCSD(T)": 29.3, "ωB97M-V in C-PCM": 14.0}, "energy_without_thermal_terms_by_ωB97M-V_kJ_per_mol": -54.2, "note": "By ωB97M-V, with the thermal terms, it lies under a neighbouring minimum, and so is no barrier from that side.", "centre": "Si2", "centre's_charge": 1.94, "centre's_neighbours": [{"atoms": "Si2–O5", "group": "O(Si), which leaves", "length_ang": 1.657, "bond_order": 0.67, "charge": -1.03, "hydrogen_bonds_accepted": 0}, {"atoms": "Si2–O1", "group": "OH", "length_ang": 1.598, "bond_order": 0.91, "charge": -1.04, "hydrogen_bonds_accepted": 0, "angle_from_the_leaving_atom": 123}, {"atoms": "Si2–F3", "group": "F", "length_ang": 1.696, "bond_order": 0.52, "charge": -0.64, "hydrogen_bonds_accepted": 0, "angle_from_the_leaving_atom": 94}, {"atoms": "Si2–F4", "group": "F", "length_ang": 1.639, "bond_order": 0.58, "charge": -0.61, "hydrogen_bonds_accepted": 0, "angle_from_the_leaving_atom": 117}, {"atoms": "Si2–O8", "group": "OH₂", "length_ang": 2.029, "bond_order": 0.32, "charge": -0.72, "hydrogen_bonds_accepted": 0, "angle_from_the_leaving_atom": 83}], "other_changing_bonds": [{"atoms": "O1–H11", "length_ang": 1.198, "bond_order": 0.43}, {"atoms": "O9–H11", "length_ang": 1.221, "bond_order": 0.42}]}, {"point": "intermediate 2", "what": "an adduct", "molecules": "Si₂H₆O₃F₂ + OH⁻ + 2 H₂O", "free_energy_at_25_C_kJ_per_mol": {"ωB97M-V": 20.6, "PBE0-D3(BJ)": 22.1, "r²SCAN-D4": 11.2, "LC-ωPBE-D3(BJ)": 25.0, "CCSD(T)": 29.4, "ωB97M-V in C-PCM": 13.6}, "energy_without_thermal_terms_by_ωB97M-V_kJ_per_mol": -60.5, "centre": "Si2", "centre's_charge": 1.96, "centre's_neighbours": [{"atoms": "Si2–O5", "group": "O(Si), which leaves", "length_ang": 1.653, "bond_order": 0.68, "charge": -1.03, "hydrogen_bonds_accepted": 0}, {"atoms": "Si2–O1", "group": "OH", "length_ang": 1.629, "bond_order": 0.8, "charge": -0.96, "hydrogen_bonds_accepted": 0, "angle_from_the_leaving_atom": 122}, {"atoms": "Si2–F3", "group": "F", "length_ang": 1.692, "bond_order": 0.52, "charge": -0.63, "hydrogen_bonds_accepted": 0, "angle_from_the_leaving_atom": 93}, {"atoms": "Si2–F4", "group": "F", "length_ang": 1.638, "bond_order": 0.58, "charge": -0.6, "hydrogen_bonds_accepted": 0, "angle_from_the_leaving_atom": 119}, {"atoms": "Si2–O8", "group": "OH₂", "length_ang": 1.923, "bond_order": 0.39, "charge": -0.72, "hydrogen_bonds_accepted": 0, "angle_from_the_leaving_atom": 85}]}, {"point": "saddle 4", "what": "Between the two ends of its descents, H15 moves from O7 to O9 and H17 moves from O8 to O7.", "unstable_mode_per_cm": "949i", "that_mode_mostly_changes": ["O9–H15", "O7–H15"], "free_energy_at_25_C_kJ_per_mol": {"ωB97M-V": 17.6, "PBE0-D3(BJ)": 16.9, "r²SCAN-D4": 3.4, "LC-ωPBE-D3(BJ)": 20.2, "CCSD(T)": 27.5, "ωB97M-V in C-PCM": 10.4}, "energy_without_thermal_terms_by_ωB97M-V_kJ_per_mol": -53.8, "note": "By ωB97M-V, with the thermal terms, it lies under a neighbouring minimum, and so is no barrier from that side.", "centre": "Si2", "centre's_charge": 1.96, "centre's_neighbours": [{"atoms": "Si2–O5", "group": "O(Si), which leaves", "length_ang": 1.655, "bond_order": 0.68, "charge": -1.03, "hydrogen_bonds_accepted": 0}, {"atoms": "Si2–O1", "group": "OH", "length_ang": 1.642, "bond_order": 0.77, "charge": -0.95, "hydrogen_bonds_accepted": 0, "angle_from_the_leaving_atom": 122}, {"atoms": "Si2–F3", "group": "F", "length_ang": 1.697, "bond_order": 0.51, "charge": -0.64, "hydrogen_bonds_accepted": 0, "angle_from_the_leaving_atom": 93}, {"atoms": "Si2–F4", "group": "F", "length_ang": 1.641, "bond_order": 0.58, "charge": -0.61, "hydrogen_bonds_accepted": 0, "angle_from_the_leaving_atom": 119}, {"atoms": "Si2–O8", "group": "OH₂", "length_ang": 1.877, "bond_order": 0.42, "charge": -0.74, "hydrogen_bonds_accepted": 0, "angle_from_the_leaving_atom": 87}], "other_changing_bonds": [{"atoms": "O7–H15", "length_ang": 1.195, "bond_order": 0.45}, {"atoms": "O7–H17", "length_ang": 1.453, "bond_order": 0.25}, {"atoms": "O8–H17", "length_ang": 1.061, "bond_order": 0.59}, {"atoms": "O9–H15", "length_ang": 1.233, "bond_order": 0.42}]}, "intermediate 1", "saddle 2", "the products' complex"], "barrier_at_25_C_kJ_per_mol": {"ωB97M-V": 62.2, "PBE0-D3(BJ)": 57.9, "r²SCAN-D4": 50.7, "LC-ωPBE-D3(BJ)": 63.4, "CCSD(T)": 67.9, "ωB97M-V in C-PCM": 56.4}}, "net_reaction": {"about": "That bond's reaction with the neutral reagent, between separate molecules in the continuum with no explicit water, each at 1 mol/L but for water, which is pure. Against eight measured equilibria, ωB97M-V's net reactions are 28 kJ/mol (109%) too favourable for the four in which HF replaces a borate's OH, and 6 (47%) off on average for the rest.", "smiles": "O + O[Si](F)(F)O[SiH3] >> O[SiH3] + O[Si](O)(F)F", "free_energy_at_25_C_kJ_per_mol": {"ωB97M-V": 1.2, "PBE0-D3(BJ)": 1.5, "r²SCAN-D4": 0.1, "LC-ωPBE-D3(BJ)": 3.1, "CCSD(T)": 3.9, "ωB97M-V in C-PCM": 1.9}, "energy_without_thermal_terms_by_ωB97M-V_kJ_per_mol": 16.8}, "starts_in_the_search": 9957, "series": ["Si–OSiH₃, with OH or F on the centre, in which what changes is the number of F groups on the centre", "Si(OH)F₂–OSiH₃ with each etchant"], "structures_ang": {"the separate cluster": ["O -1.799 0.250 1.042", "Si -0.204 0.268 1.256", "F 0.288 1.692 1.790", "F 0.234 -0.749 2.408", "O 0.548 -0.094 -0.092", "Si 0.784 -0.392 -1.704", "H -2.414 0.453 1.764", "H -0.520 -0.711 -2.328", "H 1.712 -1.537 -1.819", "H 1.371 0.819 -2.318"], "the reactants' complex": ["O 0.474 -0.398 -0.493", "Si 0.303 -1.951 -0.430", "F 1.710 -2.740 -0.304", "F -0.302 -2.573 -1.795", "O -0.625 -2.539 0.762", "Si -1.616 -2.191 2.034", "O -0.627 1.414 1.134", "O 2.693 1.119 -0.014", "O 0.290 1.243 -2.594", "O 0.673 3.221 -0.614", "H 2.249 1.975 -0.163", "H -0.830 -1.580 3.131", "H -2.683 -1.257 1.603", "H -2.216 -3.464 2.493", "H 0.167 2.736 0.075", "H 1.958 0.475 -0.169", "H -0.268 0.690 0.551", "H 0.318 0.569 -1.860", "H -1.587 1.385 1.008", "H -0.613 1.202 -2.942", "H 0.531 2.663 -1.411"], "saddle 1": ["O 1.021 1.478 0.232", "Si 0.235 1.073 1.589", "F 1.469 1.356 2.647", "F -0.772 2.138 2.282", "O -0.014 -0.489 1.979", "Si -0.917 -1.789 1.504", "O 2.668 -0.701 -0.704", "O -1.532 0.791 0.299", "O -0.339 1.148 -1.865", "O 0.637 -1.168 -2.580", "H 0.525 1.428 -0.683", "H -2.339 -1.619 1.878", "H -0.793 -2.036 0.050", "H -0.365 -2.953 2.238", "H 2.004 -0.955 -1.387", "H -1.222 0.967 -0.679", "H -2.240 1.422 0.496", "H -0.535 1.903 -2.436", "H 0.222 -0.267 -2.381", "H 0.027 -1.811 -2.188", "H 2.262 0.086 -0.292"], "intermediate 1": ["O 1.313 -1.036 0.090", "Si -0.117 -0.818 0.948", "F -0.721 0.098 -0.391", "F 0.523 -1.695 2.282", "O -1.343 -1.932 0.776", "Si -2.623 -2.092 -0.243", "O 0.420 2.268 -1.644", "O 2.672 0.635 -1.612", "O 0.537 3.063 1.083", "O -0.362 0.533 1.916", "H 1.968 -1.560 0.574", "H -3.340 -3.329 0.154", "H -3.559 -0.945 -0.134", "H -2.186 -2.231 -1.655", "H 1.290 1.818 -1.750", "H 0.553 2.933 0.110", "H 2.814 0.151 -2.440", "H -0.137 1.547 -1.291", "H 0.215 2.196 1.415", "H -0.104 0.392 2.838", "H 2.186 0.004 -1.027"], "saddle 2": ["O -1.887 1.387 -0.485", "Si -0.541 1.706 -1.320", "F -1.143 2.737 -2.429", "F 0.482 2.730 -0.610", "O 0.533 0.261 0.504", "Si 1.606 0.937 1.509", "O 1.020 -1.652 -1.115", "O -1.721 -0.699 1.229", "O -1.282 -3.049 -0.271", "O 0.145 0.617 -2.295", "H -1.914 0.661 0.188", "H 2.096 -0.046 2.526", "H 1.040 2.083 2.281", "H 2.822 1.445 0.806", "H 0.945 -0.979 -0.356", "H -0.761 -0.391 1.096", "H 1.954 -1.902 -1.172", "H -1.558 -2.321 0.325", "H -0.435 -2.716 -0.636", "H 0.521 -0.229 -1.944", "H -1.922 -0.579 2.170"], "the products' complex": ["O 0.482 -0.787 -1.589", "Si 0.157 -1.912 -0.373", "F 1.818 -2.003 -0.048", "F -1.546 -1.799 -0.705", "O -0.782 2.625 1.248", "Si -1.990 1.984 0.326", "O 0.140 -3.552 -0.710", "O 2.251 1.199 -0.959", "O -0.096 -1.347 1.197", "O 1.313 1.015 1.642", "H -0.737 -3.880 -0.956", "H -3.028 3.034 0.196", "H -2.585 0.781 0.966", "H -1.507 1.598 -1.025", "H -0.315 -0.431 -2.008", "H 1.766 1.112 0.771", "H 3.149 0.872 -1.119", "H 0.868 0.138 1.578", "H -1.027 -1.164 1.391", "H 1.654 0.467 -1.255", "H 0.015 2.047 1.430"], "saddle 3": ["O 1.514 -0.056 0.495", "Si 0.213 0.183 1.393", "F 0.833 -0.420 2.853", "F -0.034 1.653 2.074", "O -1.076 -0.857 1.388", "Si -1.561 -2.111 2.336", "O -0.716 -0.596 -2.285", "O -0.791 1.049 -0.142", "O 1.717 0.331 -1.885", "O 0.849 2.777 -1.431", "H 1.629 0.127 -0.684", "H -0.531 -3.178 2.392", "H -1.867 -1.657 3.715", "H -2.795 -2.665 1.727", "H 0.261 -0.370 -2.269", "H -0.281 1.796 -0.558", "H -0.921 0.403 -0.888", "H 2.576 0.020 -2.203", "H 1.293 1.935 -1.744", "H 0.455 3.173 -2.222", "H -0.766 -1.538 -2.063"], "intermediate 2": ["O 1.520 -0.089 0.522", "Si 0.161 0.204 1.370", "F 0.805 -0.391 2.817", "F -0.037 1.682 2.048", "O -1.107 -0.857 1.382", "Si -1.586 -2.106 2.344", "O -0.677 -0.586 -2.243", "O -0.727 1.004 -0.138", "O 1.688 0.379 -2.010", "O 0.848 2.716 -1.384", "H 1.598 0.092 -0.483", "H -0.549 -3.165 2.404", "H -1.887 -1.636 3.718", "H -2.818 -2.667 1.742", "H 0.310 -0.317 -2.274", "H -0.219 1.767 -0.555", "H -0.859 0.353 -0.895", "H 2.510 0.124 -2.453", "H 1.283 1.868 -1.754", "H 0.430 3.154 -2.140", "H -0.686 -1.529 -2.019"], "saddle 4": ["O 1.515 -0.164 0.640", "Si 0.088 0.099 1.407", "F 0.687 -0.524 2.868", "F -0.162 1.549 2.135", "O -1.146 -1.002 1.345", "Si -1.610 -2.296 2.253", "O -0.536 -0.525 -2.148", "O -0.701 0.897 -0.097", "O 1.704 0.361 -1.983", "O 0.938 2.749 -1.161", "H 1.615 0.034 -0.334", "H -0.538 -3.318 2.322", "H -1.982 -1.882 3.628", "H -2.797 -2.885 1.589", "H 0.593 -0.134 -2.188", "H -0.211 1.705 -0.417", "H -0.749 0.274 -0.954", "H 2.390 -0.050 -2.527", "H 1.352 1.957 -1.609", "H 0.561 3.285 -1.875", "H -1.010 -0.130 -2.894"]}, "run_times": ["search by a learned potential (OrbMol-v2) plus a model of solvation, 2 runs (11 to 21 atoms): 298 to 1,409 s each on 16 vCPUs (AMD EPYC).", "convergence of saddles, with the descents to their ends, by B3LYP-D4 in C-PCM water, in PySCF, 4 runs (21 atoms): 318 to 564 s each on 8 vCPUs (AMD EPYC, Intel Xeon).", "relaxation of the lowest candidates by B3LYP-D4 in C-PCM water, in PySCF, 4 runs (21 atoms): 225 to 525 s each on 8 vCPUs (AMD EPYC, Intel Xeon).", "vibrations by B3LYP-D4 in C-PCM water, in PySCF, 8 runs (21 atoms): 351 to 619 s each on 16 vCPUs (AMD EPYC, Intel Xeon).", "search by a learned potential (OrbMol-v2) plus a model of solvation, 4 runs (3 to 10 atoms): 10 to 237 s each on 4 vCPUs (AMD EPYC, Intel Xeon).", "relaxation of the lowest candidates by B3LYP-D4 in C-PCM water, in PySCF, 5 runs (3 to 11 atoms): 17 to 294 s each on 4 vCPUs (AMD EPYC).", "vibrations by B3LYP-D4 in C-PCM water, in PySCF, 5 runs (3 to 11 atoms): 7 to 150 s each on 4 vCPUs (AMD EPYC, Intel Xeon).", "def2-TZVPD single points in PySCF, in four functionals in SMD water, and in ωB97M-V also in C-PCM and a vacuum, 13 runs (3 to 21 atoms): 18 to 637 s each on 4 vCPUs (AMD EPYC, Intel Xeon)."]}